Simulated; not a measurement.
{"formula": "MnS", "space_group": "Fm-3m", "property": "the elastic constants, and the bulk, shear and Young's moduli", "method": {"name": "small strains, starting from the crystal as relaxed in r²SCAN+rVV10", "program": "our DFT code", "run_in": "r²SCAN+rVV10", "as_run": ["Our DFT code strained the relaxed crystal, in r²SCAN+rVV10."], "in_general": "The cell is strained slightly along each independent direction, its atoms are relaxed, and the elastic constants are read from the stresses, in the ground state's own method and magnetic order. The moduli are Hill's means for a dense polycrystal at 0 K. They say how a perfect crystal gives at first, and nothing of when it yields or breaks. Our DFT code, VASP or ABINIT gives the forces and stresses, and our own scripts fit the constants to them. Outside our DFT code they also relax the atoms, and they correct VASP's stress for its cutoff."}, "notes": ["Our DFT code strained the relaxed crystal, in r²SCAN+rVV10."], "structure": {"cell": {"a": 5.146}, "sites": [["Mn", "4a", 0, 0, 0], ["S", "4b", 0.5, 0.5, 0.5]], "relaxed_in": "r²SCAN+rVV10", "starting_structure": "a measured one from the Crystallography Open Database"}, "values": {"bulk_modulus_in_GPa": 87, "shear_modulus_in_GPa": 49, "Young's_modulus_in_GPa": 124}, "notes_on_the_results": {"notes": ["Elastic constants in GPa (atoms relaxed under strains of about 1%, averaged over magnetic domains): C₁₁ = 159, C₁₂ = 50.5, C₄₄ = 46.3.", "A polycrystal, by Hill's mean: bulk modulus 86.6 GPa, shear modulus 49.2 GPa, Young's modulus 124 GPa, Poisson's ratio 0.26."]}, "run_times": {"this_calculation": ["Our DFT code, r²SCAN+rVV10 relaxation in a fixed cell for the elastic constants, 4 runs (4 atoms, 256 k-points, spin-polarised, 1 step): 4 to 26 s each on 16 vCPUs, summing to 46 s.", "Our DFT code, r²SCAN+rVV10 relaxation in a fixed cell for the elastic constants (4 atoms, 256 k-points, spin-polarised, 1 step): 6 s on 4 vCPUs (AMD EPYC).", "Together these used 13 vCPU-minutes."]}}